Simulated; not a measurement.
{"material": "amorphous TiO₂", "defect": "interstitial Cl", "method": "These results are calculated by density functional theory, in the hybrid HSE06 unless a key names another functional. The film is modelled by 6 periodic cells, with no surface, which were chosen from 8 for a low energy and a wide gap. First the learned potential PET-MAD-S 1.6 quenched them from the melt at about 50 K/ps, with springs to keep hot anions from pairing. r²SCAN then aged each by keeping whichever of over 100 local disturbances lowered it, and r²SCAN+rVV10 relaxed it to zero stress. Plain r²SCAN then relaxed its atoms once more. Each site is a random hollow of a cell. The film only relaxes about the defect, and isn't melted or annealed with it, so an impurity that was there during growth may be bonded otherwise. The search can move the defect by a bond or more, and to another place at each charge. Our plane-wave PAW DFT code relaxed each charge at fixed volume and spin, first in r²SCAN (500 eV) from distorted starts and from the neighbouring charges' structures, and then in HSE06 (450 eV) from the best of those, at Γ. Spin–orbit coupling and zero-point motion are left out. Charged cells have Kumagai and Oba's correction, and vertical levels that of Gake et al., both in our own code, with the film's dielectric constants from perturbation theory in r²SCAN, at Γ in one to three of its cells.", "known_error": "In our tests, mostly on vacancies, H and main-group guests in oxides and nitrides, a site's thermodynamic level in HSE06 moved by 0.05 eV in VASP at the same structures (root mean square), by 0.2 in a cell four times as large, and by 0.2 with 60% more starts, which moved a mean of six sites by 0.1. Most hardly moved, and a few by 1 eV or more. Those starts moved HSE06's vertical levels by 0.4 eV, and formation energies in both HSE06 and r²SCAN by 0.2, apart from two sites in Si₃N₄. Where we compared them, HSE06's gaps of such cells lay from about 1.5 eV under measured ones (SiO₂ and AlN) to about 1 over (Nb₂O₅), so whether a level near an edge is in a real film's gap isn't settled.", "check_against_measurements": "In HSE06, eleven vertical levels in amorphous oxides were 0.9 eV from measured absorption, photoemission and detrapping energies (root mean square), which misses our bar of 0.6, though an absorption also has the attraction that these leave out. The error in a change was 1.2 eV, against 2.1 for predicting none. HSE06's thermodynamic levels in two silicate glasses failed against redox potentials in melts: under 80% of pairs were in order, and changes were worse than predicting none. A melt compensates each charge and these cells don't, and the errors follow the defect's charge, by about 1 eV for each unit.", "definitions": "A level is the Fermi level at which two relaxed charges are equal in energy, whatever barrier lies between them. A vertical level keeps the atoms of its first charge, and has no attraction between electron and hole. Each method's edges are its own highest filled and lowest empty levels of the same cell with nothing added. They can be tail states, and they and the film's own traps can lie on the miscoordinated atoms that a fast quench leaves. U is the level at which a charge gains an electron less that at which it loses one. It is given only at sites where every carrier is on or beside the defect, so its mean needn't be the difference of the mean levels. A carrier counts as spread if under about half of it lies in a sphere of 15 atoms' volume. So small a cell can't hold a shallow, hydrogen-like state. A state with no unpaired electron is spin-restricted. Each method has its own state of each charge, which is the lowest that it found, except that one with a spread carrier has to be 0.7 eV lower to count, and one with a carrier trapped elsewhere 0.5 eV. Charges that weren't tried can be lower, as the film itself can trap further carriers. A bond is any contact within 0.45 Å of the covalent radii's sum that no third atom bridges at over 80°. Formation energies have the Fermi level at the method's own valence edge, and exchange atoms with Cl₂ molecules. They leave out what the glass itself gained, where undoing the defect shows a gain. An atom's spin or share is that in its Voronoi cell.", "charges_tried": ["+1", "0", "−1"], "site": "5 of 6", "place_angstrom": [7.41, 7.63, 10.57], "the_host_cells_atoms_by_number_of_bonds_in_r2scan": {"O": {"2": 16, "3": 49, "4": 7}, "Ti": {"5": 12, "6": 21, "7": 3}}, "structure_before_relaxing_made_from_the_r2scan_host": {"lattice_angstrom": [[10.598, 0.088, -0.123], [0.089, 10.547, -0.091], [-0.128, -0.089, 11.126]], "positions_angstrom": {"O1": [3.13, 9.48, 5.54], "O2": [3.75, 8.34, 9.42], "O3": [0.63, 1.91, 8.08], "O4": [7.34, 2.26, 3.4], "O5": [7.53, 2.37, 9.15], "O6": [6.27, 10.16, 5.37], "O7": [8.81, 9.53, 0.02], "O8": [8.12, 7.13, 4.63], "O9": [8.92, 0.26, 5.01], "O10": [9.63, 1.46, 10.42], "O11": [5.44, 4.07, 9.72], "O12": [1.95, 5.38, 2.14], "O13": [6.67, 7.08, 6.96], "O14": [5.39, 8.2, 3.67], "O15": [3.64, 4.04, 0.66], "O16": [0.79, 0.66, 3.8], "O17": [9.02, 5.43, 6.49], "O18": [6.1, 1.52, 6.97], "O19": [10.34, 7.64, 5.94], "O20": [7.91, 5.31, 10.35], "O21": [2.17, 3.1, 3.22], "O22": [5.11, 6.12, 11.08], "O23": [2.23, 6.89, 5.01], "O24": [5.13, 3.42, 3.04], "O25": [3.52, 4.98, 4.67], "O26": [7.21, 5.79, 2.03], "O27": [8.35, 9.03, 6.47], "O28": [0.64, 10.0, 6.58], "O29": [6.01, 10.56, 2.42], "O30": [3.5, 0.93, 7.66], "O31": [9.66, 4.08, 8.82], "O32": [0.9, 4.98, 6.38], "O33": [2.56, 6.31, 10.87], "O34": [4.18, 6.16, 2.51], "O35": [1.37, 2.35, 0.89], "O36": [4.38, 1.67, 1.07], "O37": [5.25, 1.43, 9.38], "O38": [9.12, 7.21, 8.45], "O39": [0.69, 5.95, 9.11], "O40": [3.6, 5.98, 8.48], "O41": [7.16, 1.04, 0.64], "O42": [3.0, 0.09, 2.86], "O43": [9.89, 7.13, 0.0], "O44": [0.43, 8.78, 4.14], "O45": [6.05, 5.76, 4.3], "O46": [0.76, 10.27, 1.14], "O47": [2.78, 3.23, 9.5], "O48": [1.81, 7.35, 7.38], "O49": [5.58, 9.85, 10.35], "O50": [8.08, 4.43, 4.51], "O51": [7.53, 10.13, 8.44], "O52": [6.28, 7.63, 9.26], "O53": [3.29, 3.84, 7.0], "O54": [4.33, 6.8, 6.23], "O55": [10.52, 4.6, 0.42], "O56": [8.95, 1.49, 7.19], "O57": [2.75, 0.55, 10.2], "O58": [6.61, 8.27, 1.22], "O59": [4.0, 8.55, 0.94], "O60": [9.91, 2.73, 2.27], "O61": [2.97, 8.24, 3.13], "O62": [1.12, 8.0, 1.58], "O63": [0.93, 8.61, 9.83], "O64": [8.27, 8.79, 3.0], "O65": [1.73, 1.91, 5.9], "O66": [6.5, 4.29, 7.0], "O67": [9.08, 0.44, 2.24], "O68": [4.9, 9.3, 7.54], "O69": [9.97, 2.68, 5.0], "O70": [6.81, 3.5, 1.24], "O71": [4.1, 1.34, 4.84], "O72": [-0.13, 4.94, 3.57], "Ti73": [7.53, 0.26, 6.55], "Ti74": [-0.62, 4.42, 5.19], "Ti75": [2.81, 5.58, 6.51], "Ti76": [0.62, 4.04, 2.14], "Ti77": [2.39, 1.54, 4.17], "Ti78": [2.83, 2.16, 11.14], "Ti79": [10.36, 1.41, 0.96], "Ti80": [6.63, 4.93, 0.08], "Ti81": [4.56, 0.14, 6.1], "Ti82": [7.0, 7.32, 3.13], "Ti83": [5.91, 1.85, 1.92], "Ti84": [4.88, 7.5, 7.9], "Ti85": [9.0, 1.65, 3.63], "Ti86": [9.2, 8.66, 4.8], "Ti87": [9.77, 5.48, 10.18], "Ti88": [9.52, 2.36, 8.8], "Ti89": [4.16, 10.36, 9.14], "Ti90": [2.43, 2.4, 7.66], "Ti91": [1.58, 8.54, 5.8], "Ti92": [3.72, 4.79, 10.17], "Ti93": [6.8, 0.66, 9.95], "Ti94": [6.84, 4.29, 3.14], "Ti95": [7.78, 9.87, 1.47], "Ti96": [1.46, 9.57, 2.8], "Ti97": [2.67, 6.98, 1.54], "Ti98": [10.57, 8.75, 0.02], "Ti99": [10.46, 6.39, 7.28], "Ti100": [7.19, 5.58, 5.88], "Ti101": [4.5, 9.42, 2.48], "Ti102": [0.01, 1.09, 6.36], "Ti103": [2.07, 7.3, 9.3], "Ti104": [7.72, 8.19, 8.07], "Ti105": [3.97, 6.92, 4.31], "Ti106": [6.11, 2.94, 8.19], "Ti107": [3.55, 4.41, 2.94], "Ti108": [5.35, 7.99, 10.91], "Cl109": [7.41, 7.63, 10.57]}}, "gap_in_hse06_ev": 4.22, "gap_in_r2scan_ev": 2.98, "levels": [{"charges": "+1/0", "above_valence_edge_in_hse06_ev": 2.3, "below_conduction_edge_in_hse06_ev": 1.92, "above_valence_edge_in_r2scan_ev": 1.29, "notes_on_hse06": ["Here the spin changes on the atoms beside the Cl, and hardly on the Cl itself."]}, {"charges": "0/−1", "above_valence_edge_in_hse06_ev": 1.01, "below_conduction_edge_in_hse06_ev": 3.21, "above_valence_edge_in_r2scan_ev": 0.3, "notes_on_hse06": ["Here the spin changes on the atoms beside the Cl, and hardly on the Cl itself."]}, {"charges": "+1/−1", "above_valence_edge_in_hse06_ev": 1.65, "below_conduction_edge_in_hse06_ev": 2.56, "above_valence_edge_in_r2scan_ev": 0.79}], "vertical_levels": [{"from_charge": "+1", "to_charge": "0", "above_valence_edge_in_hse06_ev": 4.06, "below_conduction_edge_in_hse06_ev": 0.16}, {"from_charge": "0", "to_charge": "−1", "above_valence_edge_in_hse06_ev": 2.61, "below_conduction_edge_in_hse06_ev": 1.6}], "u_by_charge_in_hse06_ev": {"0": -1.29}, "states_in_hse06": [{"charge": "+1", "unpaired_electrons": 0, "carriers": "on or beside the defect", "lowest_of_the_charges_tried_at_fermi_levels": "below 1.65 eV", "formation_energy_in_hse06_ev": 0.41, "formation_energy_in_r2scan_ev": 0.86, "correction_included_in_hse06_ev": 0.27, "bonds_of_the_added_Cl": "O at 1.63, Ti at 2.49 Å", "new_bonds_between_anions": ["O43–Cl109 at 1.63 Å"], "other_minima": [{"uncorrected_energy_over_this_in_hse06_ev": 0.08, "unpaired_electrons": 0, "carriers": "some trapped elsewhere in the film"}, {"uncorrected_energy_over_this_in_hse06_ev": 0.24, "unpaired_electrons": 0}], "unpaired_electrons_tried_in_either_method": [0, 2], "starts": {"HSE06": 3, "r²SCAN": 30}, "largest_force_ev_per_angstrom": 0.051, "relaxed_positions_of_atoms_that_moved_over_0.15_angstrom": {"O6": [6.2, 10.18, 5.53], "O7": [9.31, 10.0, 0.13], "O10": [9.8, 1.61, 10.39], "O16": [0.91, 0.59, 3.88], "O18": [6.39, 1.74, 6.94], "O43": [9.71, 7.4, -0.2], "O46": [1.01, 10.37, 1.2], "O55": [10.54, 4.75, 0.44], "O56": [9.06, 1.4, 7.26], "O58": [6.34, 8.41, 1.37], "O63": [1.1, 8.67, 9.83], "O64": [8.13, 8.85, 3.08], "O66": [6.53, 4.42, 7.08], "Ti79": [10.25, 1.27, 0.96], "Ti81": [4.38, -0.03, 6.08], "Ti98": [10.87, 9.0, 0.05], "Ti108": [5.2, 8.01, 10.84], "Cl109": [8.11, 7.58, 11.57]}}, {"charge": "0", "unpaired_electrons": 1, "carriers": "on or beside the defect", "formation_energy_in_hse06_ev": 2.71, "formation_energy_in_r2scan_ev": 2.15, "bonds_of_the_added_Cl": "Ti at 2.46, Ti at 2.56, Ti at 2.98 Å", "atoms_with_most_spin": [{"atom": "O7", "spin": 0.83, "from_the_added_atom_angstrom": 2.5, "bonds": "Ti at 1.90, Ti at 2.21 Å"}, {"atom": "Cl109", "spin": 0.13}], "other_minima": [{"uncorrected_energy_over_this_in_hse06_ev": 0.26, "unpaired_electrons": 1}, {"uncorrected_energy_over_this_in_hse06_ev": 0.91, "unpaired_electrons": 1}], "unpaired_electrons_tried_in_either_method": [1], "starts": {"HSE06": 3, "r²SCAN": 25}, "largest_force_ev_per_angstrom": 0.033, "relaxed_positions_of_atoms_that_moved_over_0.15_angstrom": {"O1": [2.96, 9.47, 5.43], "O2": [3.81, 8.01, 9.5], "O5": [7.65, 2.27, 9.34], "O6": [6.1, 10.18, 5.65], "O7": [9.7, 9.6, -2.29], "O10": [9.96, 1.12, 10.51], "O11": [5.65, 4.33, 9.74], "O12": [2.06, 5.19, 2.14], "O15": [3.82, 4.04, 0.59], "O16": [0.75, 0.67, 3.3], "O18": [6.42, 1.86, 6.95], "O20": [8.05, 5.66, 10.55], "O21": [2.25, 2.99, 3.31], "O22": [5.18, 6.25, 11.17], "O29": [5.98, 10.73, 2.61], "O31": [9.66, 3.93, 9.28], "O32": [0.86, 4.97, 6.21], "O35": [1.37, 2.53, 0.87], "O37": [5.23, 1.83, 9.28], "O38": [9.11, 6.94, 8.46], "O39": [0.76, 5.65, 8.88], "O41": [6.96, 0.94, 0.58], "O43": [11.12, 7.69, -0.88], "O46": [0.93, 10.08, 0.91], "O49": [5.11, 9.97, 10.19], "O51": [7.15, 10.2, 8.36], "O52": [6.32, 7.79, 9.29], "O53": [3.1, 3.77, 6.94], "O55": [10.52, 5.13, 0.51], "O56": [9.0, 1.41, 7.38], "O57": [2.68, 0.76, 10.16], "O58": [6.28, 8.59, 1.34], "O59": [3.84, 8.5, 0.89], "O62": [1.16, 7.75, 1.76], "O63": [1.77, 9.16, 9.22], "O64": [8.1, 8.9, 3.15], "O65": [1.65, 1.71, 5.88], "O66": [6.5, 4.49, 7.08], "O67": [9.04, 0.42, 2.1], "O68": [4.52, 9.12, 7.53], "Ti73": [7.4, 0.35, 6.62], "Ti76": [0.54, 4.14, 2.03], "Ti79": [10.62, 1.3, 1.15], "Ti80": [6.73, 5.12, 0.15], "Ti81": [4.26, -0.01, 6.11], "Ti82": [6.95, 7.33, 3.29], "Ti87": [9.83, 5.59, 10.01], "Ti88": [9.56, 2.18, 9.02], "Ti89": [3.59, 10.0, 9.1], "Ti91": [1.46, 8.46, 5.77], "Ti93": [6.42, 0.7, 9.87], "Ti95": [7.49, 10.03, 1.76], "Ti96": [1.48, 9.36, 2.69], "Ti98": [11.03, 9.46, -0.94], "Ti103": [1.99, 7.14, 9.31], "Ti104": [7.86, 8.26, 8.18], "Ti106": [6.34, 3.06, 8.31], "Cl109": [8.54, 8.85, 11.02]}}, {"charge": "−1", "unpaired_electrons": 0, "lowest_of_the_charges_tried_at_fermi_levels": "above 1.65 eV", "formation_energy_in_hse06_ev": 3.71, "formation_energy_in_r2scan_ev": 2.45, "correction_included_in_hse06_ev": -0.2, "bonds_of_the_added_Cl": "Ti at 2.37, Ti at 2.58 Å", "unpaired_electrons_tried_in_either_method": [0, 2], "starts": {"HSE06": 2, "r²SCAN": 18}, "largest_force_ev_per_angstrom": 0.039, "relaxed_positions_of_atoms_that_moved_over_0.15_angstrom": {"O1": [3.0, 9.37, 5.39], "O2": [3.86, 8.01, 9.47], "O4": [7.45, 2.31, 3.3], "O5": [7.65, 2.31, 9.34], "O6": [6.11, 10.26, 5.67], "O7": [9.62, 9.45, -2.24], "O10": [9.96, 1.08, 10.46], "O11": [5.7, 4.36, 9.79], "O12": [2.06, 5.24, 2.17], "O13": [6.73, 7.2, 7.05], "O15": [3.85, 4.09, 0.66], "O16": [0.72, 0.68, 3.17], "O18": [6.57, 1.99, 6.89], "O20": [8.11, 5.61, 10.56], "O22": [5.21, 6.3, 11.16], "O26": [7.18, 5.94, 2.11], "O29": [5.96, 10.77, 2.59], "O30": [3.4, 0.74, 7.58], "O31": [9.71, 3.92, 9.25], "O32": [0.85, 4.96, 6.2], "O35": [1.37, 2.52, 0.84], "O37": [5.2, 1.92, 9.14], "O38": [9.11, 6.87, 8.45], "O39": [0.81, 5.62, 8.85], "O41": [6.96, 0.91, 0.53], "O42": [2.99, -0.04, 2.76], "O43": [11.11, 7.63, -0.95], "O46": [0.91, 10.08, 0.86], "O47": [2.85, 3.47, 9.59], "O49": [5.03, 10.06, 10.14], "O51": [7.13, 10.3, 8.35], "O52": [6.42, 7.91, 9.33], "O53": [2.99, 3.68, 7.05], "O55": [10.59, 5.12, 0.49], "O56": [9.06, 1.38, 7.4], "O57": [2.69, 1.02, 9.89], "O58": [6.22, 8.63, 1.35], "O59": [3.83, 8.52, 0.87], "O62": [1.13, 7.77, 1.72], "O63": [1.79, 9.19, 9.28], "O64": [8.02, 8.97, 3.24], "O65": [1.57, 1.57, 5.64], "O66": [6.45, 4.57, 7.09], "O67": [9.01, 0.45, 2.07], "O68": [4.53, 9.13, 7.51], "Ti73": [7.44, 0.41, 6.6], "Ti77": [2.33, 1.41, 4.03], "Ti78": [2.89, 2.37, 11.17], "Ti79": [10.63, 1.28, 1.13], "Ti80": [6.79, 5.15, 0.18], "Ti81": [4.23, -0.02, 6.03], "Ti82": [6.92, 7.35, 3.33], "Ti86": [9.16, 8.78, 4.89], "Ti87": [9.9, 5.6, 10.0], "Ti88": [9.58, 2.17, 9.01], "Ti89": [3.54, 10.0, 9.01], "Ti90": [2.51, 2.32, 8.11], "Ti91": [1.46, 8.43, 5.74], "Ti92": [3.92, 4.94, 10.22], "Ti93": [6.37, 0.77, 9.81], "Ti95": [7.53, 10.02, 1.77], "Ti96": [1.45, 9.38, 2.63], "Ti98": [10.86, 9.43, -1.03], "Ti100": [7.21, 5.71, 5.97], "Ti104": [7.99, 8.35, 8.24], "Ti106": [6.37, 3.12, 8.28], "Ti108": [5.26, 8.12, 10.8], "Cl109": [8.68, 8.56, 11.44]}}]}